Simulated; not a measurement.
{"formula": "Sr2LaCu3O7", "space_group": "Pmmm", "property": "magnetic moments under pressure", "method": {"name": "r²SCAN, from cells of slightly less and more volume with the shape and atoms relaxed, at 0 K", "program": "dft", "known_error": "In our tests of r²SCAN on three strongly magnetic metals, the net moment's fall with pressure was within 12% of the measured one in two of them, but three times too small in YFe₂, and in 29 crystals whose d ln m/d ln V was 1 or more, another meta-GGA found no magnetic order in half, and typically differed by a factor of two in the rest."}, "notes": ["The remaining notes are on the crystal's structure and ground state.", "Without a U, r²SCAN can turn an insulating oxide or halide with moments into a metal.", "r²SCAN can give a metal moments that are too large, or that the real one lacks, and can choose the wrong order."], "structure": {"cell": {"a": 3.762, "b": 3.882, "c": 11.552}, "sites": [["Sr", "2q", 0, 0, 0.3218], ["La", "1a", 0, 0, 0], ["Cu", "1h", 0.5, 0.5, 0.5], ["Cu", "2t", 0.5, 0.5, 0.1605], ["O", "1d", 0.5, 0, 0.5], ["O", "2r", 0, 0.5, 0.1371], ["O", "2s", 0.5, 0, 0.1418], ["O", "2t", 0.5, 0.5, 0.3417]], "relaxed_in": "r²SCAN", "starting_structure": "a calculated one, made by putting other elements into a structure from the Materials Project or the Crystallography Open Database and relaxing it with the learned potential PET-OMat"}, "values": {"log_moment_slope_with_log_volume": 1.34, "hydrostatic_bulk_modulus_GPa": 132}, "ground_state": {"method": "r²SCAN", "program": "dft", "energy_above_hull_meV_per_atom": 29, "magnetic_order": "antiferromagnetic"}, "notes_on_the_results": {"notes": ["With 2% less and more volume (steps of 0.02 in ln V), and the shape and atoms relaxed, in the same magnetic order, the pressure changes by +2.76 and −2.53 GPa, which is a bulk modulus of 132 GPa. Each 1% of volume changes a by 0.33%, b by 0.26% and c by 0.41%.", "The integral of the spin density's size, which is 0.09 μB per atom, changes by −2.77% when squeezed and by +2.58% when stretched, so d ln m/d ln V is 1.34."]}, "run_times": {"this_property": ["r²SCAN relaxation in a fixed cell, 6 runs (26 atoms, 243 k-points, spin-polarised): from 38 s (3 steps) to 71 s (4 steps) on 16 vCPUs (AMD EPYC), summing to 5.5 min."]}}